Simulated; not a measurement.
{"material": "amorphous SiO₂/largely crystalline HfO₂ with an oxide layer of 50% Ce and 50% Gd", "family": "dipole layers between amorphous silica and largely crystalline hafnia", "design": {"dopant": "Ce", "codopant": "Gd", "share": 50}, "added_cations_1e14_per_cm2": {"Ce": 3.63, "Gd": 3.63}, "method": "Learned potentials made this structure. NEP89 quenched the two films, and PET-MAD relaxed them, and then, with every mass set to 25 u, melted the middle of the stack at 5000 K, held it at 3200 K for 4.5 ps, cooled it to 1400 K in 9 ps and then to 100 K, and relaxed it. r²SCAN in VASP at 420 eV (PAW, Γ point, dipole correction) then relaxed it for up to 12 steps, towards 0.12 eV/Å. Atoms tagged 0 stayed where the potentials put them, and those tagged 2 moved as one body. A threshold shift is the vacuum step of a blank, which is the same stack with a layer of HfO₂, less this stack's. The learned potential is poor for open 4f shells, so it melted Y in place of Gd, and only the DFT relaxation tells the two apart. There Gd is trivalent, with its 4f electrons held in the core, so their levels are left out of the gap. Our DFT code has no PAW file of Eu, Gd or Yb with 4f in the core, so VASP calculated these cells. The undoped ones are our DFT code's.", "check_against_measurements": "This method missed its check: for six elements, differences between mean shifts were 0.32 V off, where 0.25 was allowed and predicting no change gives 0.44. That supports a large change's direction, and not its size. The other quantities are unchecked. No measured shift was compared for Ce. Measured with Gd alone, in other stacks: about −0.35 V from a cap of unknown dose, though +0.11 V without the gate's silicon overlayer (Caraveo-Frescas et al., Applied Physics Letters, 2012).", "limits": "There is no silicon channel, gate metal or fixed charge, and the layer was put at the interface by hand. The potentials have no explicit long-range electrostatics. PET-MAD's energies favour large dipoles more than r²SCAN's do, so it probably exaggerates differences between layers. The slab's free faces can set its gap. The melt's height is fixed by an assumed volume for each oxide, which the added thickness mostly repeats.", "note": "This is one small glass. Its step scatters from glass to glass by 0.6 to 1.2 V, depending on the layer, so only the mean of many is a prediction. A state's shares are of its weight inside VASP's PAW spheres, and another division would give other shares.", "zero_of_the_shifts": "The blank only adds HfO₂ to HfO₂, which should shift nothing, yet its vacuum step lies 0.26 ± 0.05 V from that of the stack with no layer, for an unknown cause. So the zero of these shifts is unsure by about that much, and those from the blank were mostly more negative than the measured ones.", "threshold_shift_of_all_cells_V": {"mean": -0.372, "standard_error": 0.061, "cells": 125, "mean_from_the_stack_with_no_layer": -0.116}, "r2SCAN": {"vacuum_step_hafnia_less_silica_eV": -0.229, "slab_gap_eV": 1.064, "highest_filled_state_shares": {"O": 0.9, "Si": 0.0, "Hf": 0.09, "Ce": 0.0, "Gd": 0.0}, "lowest_empty_state_shares": {"O": 0.01, "Si": 0.0, "Hf": 0.0, "Ce": 0.99, "Gd": 0.0}, "threshold_shift_V": -0.225, "largest_force_left_eV_per_angstrom": 0.573, "dopants": {"Ce": {"effective_coordination_number": 3.94, "oxygen_bond_angstrom": 2.162, "share_of_its_oxygens_on_Si": 0.56, "share_of_its_oxygens_on_Hf": 0.31}, "Gd": {"effective_coordination_number": 5.73, "oxygen_bond_angstrom": 2.295, "share_of_its_oxygens_on_Si": 0.4, "share_of_its_oxygens_on_Hf": 0.65}}, "Si_O_Si_bridges": 40, "oxygens_on_one_Si": 16, "O_O_bonds": 0}, "structure_from_the_learned_potentials": {"cell_angstrom": [10.5, 10.5, 30.0], "elements": "O O Si Si Si O O O Si O O Si O O Si O Si O Si Si O O O O O Si O Si O O O O Si O Si Si O O Si O O O O Si O O O O O O Si O O Si O O O O O O Si O Si O Si Si O O O Si Si O O O O O O O Hf O O Hf O Hf O Hf Hf O Hf O Hf Hf O O Hf O O O Hf O O O O O O Hf O O Hf O O Hf O O Hf O Hf O Hf O Hf Hf Hf O Hf O Hf O O O Hf O O O O O O O O O Hf O O Hf O O O O Ce O O O O Gd O Ce O O O Ce O Gd Gd Gd Ce O", "tags": "1110001110011001101110100001111000000010001001111010111100111110101110002211112111212211122112112221222112211121111121111221221112121211221111121111111111111111111111", "positions_angstrom": [[0.22, 2.171, 12.09], [0.371, 10.342, 13.14], [0.845, 6.212, 11.339], [5.177, 0.056, 7.076], [10.236, 8.836, 7.462], [8.065, 0.122, 8.776], [5.967, 1.635, 14.54], [1.205, 0.163, 10.571], [2.927, 9.452, 15.575], [1.141, 4.42, 7.856], [4.697, 5.555, 5.896], [1.541, 3.147, 11.823], [7.466, 3.515, 12.721], [2.021, 5.082, 5.491], [1.091, 3.98, 6.29], [1.691, 7.054, 12.423], [7.558, 6.687, 16.277], [6.965, 6.523, 7.039], [8.887, 9.764, 9.875], [4.78, 4.068, 9.522], [1.279, 6.36, 9.766], [5.476, 10.496, 8.639], [8.02, 6.605, 9.436], [4.266, 1.364, 6.677], [8.49, 2.088, 7.047], [3.159, 6.142, 6.022], [2.283, 10.496, 5.706], [5.137, 0.961, 9.894], [0.998, 4.637, 11.679], [2.146, 2.568, 10.44], [5.625, 4.375, 10.863], [9.384, 10.019, 6.666], [2.674, 8.983, 6.22], [4.204, 9.258, 6.797], [2.622, 1.268, 6.69], [8.585, 3.684, 6.703], [8.774, 4.814, 7.883], [2.877, 6.382, 7.609], [2.334, 1.055, 9.865], [6.706, 0.15, 6.47], [2.934, 7.616, 5.338], [1.292, 8.655, 7.051], [9.212, 0.365, 11.053], [8.154, 0.487, 7.197], [1.854, 2.555, 6.111], [8.154, 8.64, 10.822], [3.28, 4.703, 9.504], [5.978, 6.792, 16.636], [4.82, 2.461, 9.341], [9.471, 7.399, 7.27], [6.009, 0.164, 15.202], [7.084, 4.106, 6.112], [2.031, 2.722, 15.965], [0.188, 0.528, 11.751], [6.227, 0.951, 11.068], [7.273, 6.17, 11.905], [10.009, 3.853, 5.857], [5.543, 4.683, 8.259], [5.048, 7.898, 12.23], [9.799, 6.662, 11.434], [8.304, 7.002, 10.953], [1.838, 0.056, 15.38], [2.005, 7.004, 14.038], [2.164, 1.002, 8.249], [6.475, 4.712, 12.198], [2.068, 5.464, 8.672], [10.057, 3.591, 15.303], [3.702, 0.434, 10.425], [3.056, 8.262, 14.46], [8.352, 6.4, 7.902], [6.032, 5.204, 6.786], [10.206, 9.215, 9.043], [9.228, 3.426, 23.018], [1.722, 10.286, 22.399], [9.927, 1.867, 21.187], [6.09, 3.968, 16.091], [8.267, 8.884, 20.944], [6.697, 9.67, 14.13], [3.164, 8.687, 22.847], [9.4, 6.855, 19.238], [4.857, 1.832, 20.995], [7.858, 8.228, 19.163], [9.806, 8.77, 24.662], [5.792, 3.704, 21.93], [1.752, 1.692, 24.324], [2.933, 1.65, 22.661], [4.806, 9.916, 17.875], [4.769, 5.688, 21.775], [5.592, 5.075, 17.854], [3.981, 3.468, 22.814], [8.539, 1.507, 22.813], [9.693, 10.475, 20.405], [0.455, 8.836, 20.363], [6.663, 4.843, 23.558], [5.872, 0.248, 21.869], [0.562, 0.536, 19.01], [9.618, 7.12, 22.777], [7.065, 7.833, 24.589], [5.79, 6.707, 23.637], [3.213, 8.086, 20.887], [9.733, 10.262, 22.522], [1.357, 3.642, 22.524], [1.833, 8.738, 24.478], [6.557, 2.146, 22.862], [5.828, 8.978, 19.357], [0.479, 7.013, 24.237], [1.576, 6.902, 22.539], [2.256, 1.984, 20.838], [5.011, 7.277, 20.505], [1.906, 3.182, 18.735], [1.745, 5.117, 24.547], [3.642, 2.116, 19.349], [3.08, 8.899, 17.125], [6.766, 6.41, 19.293], [0.402, 3.161, 17.178], [2.006, 5.189, 20.582], [8.572, 5.33, 22.779], [8.314, 8.022, 16.886], [0.68, 3.304, 20.553], [5.456, 5.029, 13.418], [0.609, 6.831, 20.636], [2.876, 5.263, 22.838], [0.364, 3.475, 24.218], [8.395, 5.473, 17.047], [8.235, 8.63, 23.184], [9.748, 1.51, 24.506], [1.586, 9.346, 18.714], [9.931, 5.138, 21.051], [8.811, 1.296, 14.346], [7.232, 10.423, 23.182], [2.615, 5.261, 18.568], [9.769, 5.301, 24.559], [8.541, 10.085, 18.624], [5.249, 8.478, 22.4], [7.241, 6.922, 22.188], [1.515, 7.084, 18.785], [3.794, 6.853, 23.899], [4.16, 0.111, 23.085], [3.303, 0.009, 19.056], [7.567, 0.942, 20.707], [8.423, 4.991, 19.428], [4.223, 6.504, 18.84], [9.828, 3.586, 18.966], [0.54, 10.36, 24.112], [9.138, 1.851, 17.022], [0.725, 7.086, 14.96], [5.207, 1.348, 18.202], [0.316, 9.054, 17.204], [7.964, 3.642, 15.199], [3.762, 4.802, 16.89], [7.019, 3.77, 18.595], [2.402, 2.887, 13.17], [4.39, 3.987, 19.276], [7.412, 1.645, 18.54], [7.514, 4.368, 21.118], [7.465, 1.117, 12.778], [0.994, 5.053, 17.287], [7.687, 6.387, 14.711], [2.97, 5.709, 14.3], [5.589, 7.33, 13.841], [4.497, 10.123, 15.641], [9.113, 10.194, 16.443], [0.797, 1.681, 14.358], [10.468, 6.911, 16.951], [3.743, 3.862, 14.964], [6.73, 0.004, 16.677]]}, "structure_after_r2SCAN": {"cell_angstrom": [10.5, 10.5, 30.0], "elements": "O O Si Si Si O O O Si O O Si O O Si O Si O Si Si O O O O O Si O Si O O O O Si O Si Si O O Si O O O O Si O O O O O O Si O O Si O O O O O O Si O Si O Si Si O O O Si Si O O O O O O O Hf O O Hf O Hf O Hf Hf O Hf O Hf Hf O O Hf O O O Hf O O O O O O Hf O O Hf O O Hf O O Hf O Hf O Hf O Hf Hf Hf O Hf O Hf O O O Hf O O O O O O O O O Hf O O Hf O O O O Ce O O O O Gd O Ce O O O Ce O Gd Gd Gd Ce O", "tags": "1110001110011001101110100001111000000010001001111010111100111110101110002211112111212211122112112221222112211121111121111221221112121211221111121111111111111111111111", "positions_angstrom": [[0.146, 2.396, 11.952], [0.207, 10.658, 13.172], [0.819, 6.364, 11.268], [5.177, 0.056, 7.076], [10.236, 8.836, 7.462], [8.065, 0.122, 8.776], [5.821, 2.117, 14.546], [1.141, 0.283, 10.597], [2.577, 9.957, 15.477], [1.141, 4.42, 7.856], [4.697, 5.555, 5.896], [1.546, 3.295, 11.772], [7.354, 3.666, 12.747], [2.021, 5.082, 5.491], [1.091, 3.98, 6.29], [1.563, 7.352, 12.302], [7.133, 7.266, 16.186], [6.965, 6.523, 7.039], [8.899, 9.802, 9.882], [4.768, 4.088, 9.526], [1.265, 6.432, 9.695], [5.476, 10.496, 8.639], [7.987, 6.647, 9.417], [4.266, 1.364, 6.677], [8.49, 2.088, 7.047], [3.159, 6.142, 6.022], [2.283, 10.496, 5.706], [5.115, 0.96, 9.89], [1.104, 4.817, 11.635], [2.193, 2.618, 10.455], [5.536, 4.445, 10.898], [9.384, 10.019, 6.666], [2.674, 8.983, 6.22], [4.204, 9.258, 6.797], [2.622, 1.268, 6.69], [8.585, 3.684, 6.703], [8.774, 4.814, 7.883], [2.877, 6.382, 7.609], [2.318, 1.096, 9.87], [6.706, 0.15, 6.47], [2.934, 7.616, 5.338], [1.292, 8.655, 7.051], [9.152, 0.462, 11.024], [8.154, 0.487, 7.197], [1.854, 2.555, 6.111], [8.165, 8.687, 10.823], [3.265, 4.705, 9.497], [5.541, 7.244, 16.495], [4.831, 2.477, 9.365], [9.471, 7.399, 7.27], [5.648, 0.637, 15.159], [7.084, 4.106, 6.112], [1.661, 3.261, 15.964], [0.105, 0.729, 11.733], [6.211, 0.969, 11.065], [7.204, 6.265, 11.874], [10.009, 3.853, 5.857], [5.543, 4.683, 8.259], [4.902, 8.092, 12.006], [9.744, 6.65, 11.385], [8.261, 7.052, 10.935], [1.482, 0.572, 15.417], [1.856, 7.446, 13.922], [2.164, 1.002, 8.249], [6.369, 4.87, 12.216], [2.068, 5.464, 8.672], [9.666, 4.011, 15.262], [3.676, 0.441, 10.416], [2.74, 8.83, 14.305], [8.352, 6.4, 7.902], [6.032, 5.204, 6.786], [10.206, 9.215, 9.043], [8.753, 4.032, 22.928], [1.248, 10.892, 22.309], [9.484, 2.459, 21.08], [5.582, 4.404, 16.108], [7.85, 9.454, 20.865], [6.333, 10.149, 14.076], [2.69, 9.293, 22.758], [8.957, 7.43, 19.164], [4.41, 2.415, 20.871], [7.418, 8.798, 19.091], [9.332, 9.376, 24.572], [5.33, 4.333, 21.9], [1.278, 2.298, 24.234], [2.459, 2.256, 22.571], [4.352, 10.486, 17.788], [4.303, 6.302, 21.71], [5.144, 5.652, 17.83], [3.507, 4.074, 22.724], [8.065, 2.113, 22.723], [9.262, 11.053, 20.331], [0.023, 9.428, 20.251], [6.189, 5.449, 23.468], [5.385, 0.873, 21.829], [0.075, 1.083, 18.829], [9.144, 7.726, 22.687], [6.591, 8.439, 24.499], [5.315, 7.313, 23.547], [2.766, 8.69, 20.804], [9.258, 10.868, 22.433], [0.883, 4.248, 22.434], [1.359, 9.344, 24.388], [6.077, 2.745, 22.78], [5.374, 9.558, 19.261], [0.005, 7.619, 24.148], [1.102, 7.508, 22.449], [1.792, 2.577, 20.756], [4.563, 7.894, 20.448], [1.463, 3.766, 18.685], [1.271, 5.723, 24.457], [3.165, 2.68, 19.263], [2.737, 9.382, 17.021], [6.336, 6.997, 19.195], [0.01, 3.729, 17.14], [1.535, 5.785, 20.506], [8.098, 5.936, 22.689], [7.842, 8.581, 16.886], [0.222, 3.904, 20.49], [5.384, 5.222, 13.451], [0.144, 7.423, 20.541], [2.402, 5.869, 22.748], [-0.11, 4.081, 24.128], [7.975, 6.014, 16.873], [7.761, 9.236, 23.094], [9.274, 2.116, 24.416], [1.147, 9.894, 18.599], [9.463, 5.736, 20.989], [8.611, 1.606, 14.437], [6.758, 11.029, 23.092], [2.184, 5.845, 18.522], [9.294, 5.907, 24.469], [8.085, 10.675, 18.61], [4.775, 9.084, 22.31], [6.75, 7.528, 22.094], [1.075, 7.648, 18.695], [3.32, 7.459, 23.809], [3.686, 0.717, 22.996], [2.825, 0.585, 18.934], [7.132, 1.52, 20.696], [7.986, 5.578, 19.369], [3.796, 7.054, 18.81], [9.41, 4.211, 18.882], [0.066, 10.966, 24.022], [8.498, 2.515, 16.98], [0.572, 7.415, 14.842], [4.687, 1.948, 18.047], [-0.079, 9.53, 17.082], [7.561, 3.93, 15.255], [3.321, 5.401, 16.835], [6.595, 4.38, 18.522], [2.3, 3.092, 13.19], [3.931, 4.544, 19.194], [6.848, 2.214, 18.57], [7.035, 4.96, 21.037], [7.361, 1.322, 12.787], [0.59, 5.579, 17.213], [7.336, 7.207, 14.6], [2.985, 6.287, 14.198], [5.254, 7.608, 13.704], [4.09, 10.73, 15.521], [8.712, 10.738, 16.481], [0.467, 2.146, 14.338], [10.054, 7.404, 16.756], [3.505, 4.319, 15.012], [6.271, 0.452, 16.668]]}, "run_times": ["melt and quench of 2 cells with the learned potential PET-MAD, 64 runs (166 atoms): 2,301 to 6,951 s each on 4 vCPUs (AMD EPYC, Intel Xeon).", "r²SCAN relaxation in VASP, 128 runs (166 atoms): 1,410 to 22,341 s each on 16 vCPUs (AMD EPYC, Intel Xeon).", "HSE06 single point in VASP, 4 runs (166 atoms): 1,555 to 2,785 s each on 16 vCPUs (AMD EPYC, Intel Xeon)."]}